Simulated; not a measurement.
{"material": "amorphous Si₅₀Mg₃₂B₁₈ oxynitride with 6% N", "family": "silicate glasses and oxynitrides", "design": {"base": "Si", "second": "B", "second_percent": 18, "third": "Mg", "third_percent": 32, "fourth": null, "fourth_percent": 0, "nitrogen": 6}, "nominal_atomic_percent": {"B": 7.08, "Mg": 12.58, "N": 3.64, "O": 57.05, "Si": 19.66}, "method": "One cell of this glass, which learned potentials quenched from the melt and DFT then relaxed. One cell's values scatter about the glass's. Springs kept the hot anions from pairing. So fast a quench leaves more disorder than a real glass has, and the composition may really crystallise or unmix. VASP then calculated the cells in r²SCAN+rVV10 at one k-point, without spin. A cell counts as relaxed if no force is over 0.15 eV/Å. A learned potential proposes how the ions follow a strain or a field, and directions in which it slides are pinned. That can leave one cell's modulus a fifth too high. The moduli are Voigt's averages, an upper bound. Neighbours are counted within 1.32 times the cation's usual distance to its three nearest anions, and their means are over the cations. The mean bond length averages each kind of bond's median. The formation energy is from the elements' crystals and molecules, whose runs had their own cutoff and k-meshes, with no correction. The electrons' responses are plain r²SCAN's. The spectrum is of independent electrons on a finer mesh, with the empty bands raised by HSE06's shift. Tauc's line is fitted where α is 30,000 to 200,000 per cm, and no gap is given where it ends well below the cells' lowest transitions. The index is at 633 nm, from ε∞ in a finite field, with that spectrum's dispersion.", "check_against_measurements": {"summary": "Against measurements on dense films and bulk glasses of oxides and oxynitrides, this method's mean error, and its root-mean-square error in a change, were: density 1% low and 5% (45 cases); Young's modulus 18% low and 21% (29 cases); index 1% high and 3% (34 cases); dielectric constant κ 3% low and 37% (76 cases); Tauc gap 13% low and 23% (31 cases, and 1 with no value). Over amorphous materials of all sorts, they were 1% high and 2% for 50 bond lengths, and 1% high and 13% for 53 coordination numbers. No formation energy or thermal conductivity was compared.", "properties": {"density": {"bar": "met", "least_change_taken_as_resolved": "12%"}, "Young's modulus": {"bar": "missed, with an error in a change of 21% (23% among films), against a bar of 11% and 64% for predicting no change", "least_change_taken_as_resolved": "26%"}, "refractive index": {"bar": "missed, with an error in a change of 4.1% among films, against a bar of 3.5% and 19% for predicting no change", "least_change_taken_as_resolved": "7%"}, "dielectric constant κ": {"bar": "missed, with an error in a change of 37% (45% among films), against a bar of 15% and 90% for predicting no change", "least_change_taken_as_resolved": "57%"}, "Tauc gap": {"bar": "missed, with an error in a change of 23%, against a bar of 9% and 39% for predicting no change", "least_change_taken_as_resolved": "26%"}, "mean bond length": {"bar": "missed, with an error in a change of 2.7% among films, against a bar of 2% and 22% for predicting no change", "least_change_taken_as_resolved": "4%"}, "mean coordination number": {"bar": "missed, with an error in a change of 13% (15% among films), against a bar of 10% and 69% for predicting no change", "least_change_taken_as_resolved": "17%"}}}, "atoms_in_the_cell": {"B": 7, "Mg": 12, "N": 3, "O": 56, "Si": 19}, "density_g_per_cm3": 2.502, "youngs_modulus_gpa": 82.618, "mean_coordination": 4.053, "mean_bond_length_angstrom": 1.74, "formation_energy_ev_per_atom": -2.794, "static_dielectric_constant": 5.72, "refractive_index": 1.558, "tauc_gap_ev": 6.305, "bulk_modulus_gpa": 68.103, "shear_modulus_gpa": 31.83, "electronic_dielectric_constant": 2.396, "hse06_gap_between_levels_at_gamma_ev": 5.417, "failures": [], "structure_from_the_learned_potential": {"cubic_cell_side_angstrom": 10.725, "positions_angstrom": {"B": [[7.269, 10.058, 1.259], [9.083, 0.738, 8.847], [5.881, 6.778, 3.597], [7.57, 2.637, 4.257], [7.576, 2.224, 7.741], [3.642, 7.647, 5.974], [2.406, 0.916, 3.023]], "Mg": [[8.99, 0.623, 2.744], [0.868, 6.267, 5.005], [5.473, 0.136, 7.287], [8.634, 10.522, 5.629], [4.736, 8.965, 1.821], [10.056, 3.255, 3.339], [3.501, 4.971, 6.389], [8.494, 5.66, 4.494], [5.974, 0.641, 3.844], [0.932, 9.101, 6.032], [4.485, 2.905, 7.843], [0.584, 8.782, 8.8]], "N": [[4.44, 4.294, 2.231], [4.968, 7.443, 6.638], [2.143, 0.311, 4.336]], "O": [[6.331, 9.192, 0.726], [4.852, 4.972, 7.861], [9.201, 2.479, 1.686], [2.628, 3.588, 7.35], [1.637, 7.939, 10.494], [7.773, 7.051, 6.401], [0.324, 4.936, 3.57], [3.466, 6.076, 0.448], [0.049, 8.566, 1.997], [8.955, 7.052, 3.28], [7.834, 1.331, 4.546], [10.61, 1.453, 3.599], [9.626, 3.945, 10.167], [0.905, 2.484, 5.684], [2.683, 6.663, 5.93], [4.363, 10.118, 3.231], [1.804, 3.94, 1.688], [9.979, 8.033, 10.291], [8.414, 3.677, 4.328], [9.915, 5.809, 5.878], [9.14, 5.837, 8.386], [6.258, 2.791, 3.711], [2.216, 0.087, 9.971], [3.272, 8.841, 5.378], [6.323, 5.491, 3.805], [6.233, 7.824, 4.348], [7.601, 8.679, 9.388], [1.892, 9.696, 7.7], [4.19, 8.517, 0.035], [0.392, 6.078, 1.116], [3.743, 1.063, 7.939], [5.385, 9.802, 8.848], [9.111, 9.678, 3.799], [4.78, 0.404, 5.445], [8.579, 9.997, 0.77], [10.305, 8.0, 7.309], [6.934, 9.569, 6.215], [8.472, 1.06, 7.665], [4.956, 7.005, 2.543], [1.942, 0.428, 1.831], [3.298, 6.964, 8.712], [2.478, 6.199, 2.809], [10.599, 0.016, 5.877], [3.212, 2.27, 0.434], [4.363, 4.143, 4.976], [3.176, 2.077, 3.028], [7.017, 0.181, 2.237], [1.165, 1.486, 8.101], [8.88, 1.529, 9.924], [0.557, 1.945, 0.156], [0.036, 3.818, 7.803], [6.278, 2.005, 7.557], [9.717, 10.226, 9.075], [8.128, 3.446, 7.984], [0.407, 8.056, 4.499], [5.785, 7.097, 9.338]], "Si": [[6.509, 8.042, 6.0], [5.951, 8.704, 9.797], [1.951, 1.186, 0.378], [5.308, 4.121, 3.746], [3.179, 7.398, 10.253], [3.223, 3.147, 1.807], [9.911, 8.319, 3.45], [0.674, 1.038, 4.932], [2.364, 0.385, 8.343], [4.832, 6.544, 8.157], [9.752, 2.503, 0.192], [3.651, 10.288, 4.687], [1.21, 2.86, 7.245], [3.866, 5.878, 1.986], [1.187, 5.304, 2.288], [0.322, 7.639, 0.745], [9.417, 4.253, 8.578], [8.88, 9.216, 10.096], [9.318, 6.746, 7.036]]}}, "structure_relaxed_by_dft": {"cubic_cell_side_angstrom": 10.687, "positions_angstrom": {"B": [[7.241, 10.033, 1.269], [9.063, 0.75, 8.811], [5.886, 6.765, 3.553], [7.549, 2.622, 4.272], [7.555, 2.235, 7.712], [3.625, 7.615, 5.951], [2.387, 0.905, 3.023]], "Mg": [[8.961, 0.619, 2.753], [0.857, 6.219, 5.013], [5.457, 0.154, 7.271], [8.608, 10.484, 5.63], [4.69, 8.942, 1.818], [10.03, 3.248, 3.362], [3.485, 4.941, 6.366], [8.431, 5.637, 4.492], [5.951, 0.644, 3.85], [0.943, 9.064, 5.988], [4.47, 2.901, 7.859], [0.584, 8.756, 8.759]], "N": [[4.46, 4.261, 2.177], [4.958, 7.41, 6.591], [2.132, 0.316, 4.342]], "O": [[6.292, 9.176, 0.731], [4.852, 4.946, 7.83], [9.151, 2.468, 1.709], [2.624, 3.576, 7.355], [1.623, 7.879, 10.44], [7.74, 7.034, 6.372], [0.369, 4.907, 3.565], [3.491, 6.015, 0.372], [0.049, 8.53, 1.982], [8.915, 7.005, 3.255], [7.808, 1.314, 4.556], [10.576, 1.442, 3.595], [9.576, 3.945, 10.165], [0.884, 2.491, 5.687], [2.659, 6.629, 5.911], [4.352, 10.104, 3.227], [1.82, 3.931, 1.642], [9.932, 8.001, 10.24], [8.393, 3.664, 4.35], [9.861, 5.769, 5.863], [9.103, 5.846, 8.381], [6.237, 2.776, 3.716], [2.173, 0.038, 9.939], [3.251, 8.811, 5.362], [6.326, 5.476, 3.779], [6.22, 7.817, 4.309], [7.559, 8.706, 9.341], [1.898, 9.649, 7.651], [4.164, 8.477, 0.033], [0.366, 6.033, 1.102], [3.728, 1.068, 7.938], [5.32, 9.767, 8.81], [9.076, 9.633, 3.8], [4.765, 0.415, 5.449], [8.557, 9.959, 0.785], [10.273, 7.983, 7.267], [6.909, 9.553, 6.199], [8.453, 1.071, 7.626], [4.97, 6.976, 2.488], [1.927, 0.398, 1.834], [3.295, 6.951, 8.638], [2.5, 6.203, 2.726], [10.561, 0.012, 5.883], [3.204, 2.222, 0.411], [4.323, 4.168, 4.915], [3.153, 2.073, 3.012], [6.994, 0.201, 2.243], [1.149, 1.471, 8.091], [8.831, 1.533, 9.891], [0.537, 1.919, 0.168], [0.045, 3.825, 7.82], [6.253, 2.013, 7.539], [9.701, 10.202, 9.045], [8.105, 3.456, 7.956], [0.411, 8.0, 4.473], [5.782, 7.076, 9.303]], "Si": [[6.482, 8.028, 5.962], [5.909, 8.688, 9.771], [1.93, 1.149, 0.382], [5.298, 4.112, 3.708], [3.166, 7.356, 10.184], [3.227, 3.12, 1.776], [9.872, 8.276, 3.432], [0.67, 1.037, 4.939], [2.354, 0.368, 8.32], [4.838, 6.522, 8.112], [9.701, 2.495, 0.213], [3.635, 10.259, 4.687], [1.202, 2.856, 7.249], [3.888, 5.844, 1.917], [1.203, 5.284, 2.264], [0.307, 7.594, 0.731], [9.38, 4.263, 8.576], [8.85, 9.198, 10.06], [9.278, 6.729, 7.012]]}}, "run_times": ["melt and quench on the learned potential PET-MAD-S 1.6 (with VASP's single points, to correct its pressure), 6 runs (97 to 104 atoms): 5,270 to 7,382 s each on 4 vCPUs (AMD EPYC).", "r²SCAN+rVV10 relaxation in VASP, 6 runs (97 to 104 atoms): 230 to 610 s each on 16 vCPUs (AMD EPYC).", "r²SCAN response to a field in VASP, 4 runs (97 to 99 atoms): 897 to 1,469 s each on 16 vCPUs (AMD EPYC).", "r²SCAN+rVV10 force constants in VASP, 4 runs (97 to 99 atoms): 308 to 600 s each on 16 vCPUs (AMD EPYC, Intel Xeon).", "r²SCAN+rVV10 elastic constants in VASP, 6 runs (97 to 104 atoms): 604 to 1,084 s each on 16 vCPUs (AMD EPYC, Intel Xeon).", "HSE06 levels in VASP, 4 runs (97 to 99 atoms): 82 to 151 s each on 16 vCPUs (AMD EPYC, Intel Xeon).", "r²SCAN optical spectrum in VASP, 4 runs (97 to 99 atoms): 437 to 577 s each on 16 vCPUs (AMD EPYC).", "r²SCAN response to a field in VASP (again, by damped steps, as the Born charges had missed their sum rule) (99 atoms): 2,113 s on 16 vCPUs (AMD EPYC)."]}